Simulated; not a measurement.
{"formula": "CuFeO2", "space_group": "R-3m", "property": "the optical frequencies, with the atoms that move in each", "method": {"name": "lattice dynamics at Γ, starting from the crystal as relaxed in PBE+D3", "program": "our DFT code", "run_in": "PBE+D3", "as_run": ["Our DFT code calculated the vibrations at Γ by perturbation theory in PBE+D3, for the relaxed crystal, in its magnetic order and averaged over that order's domains."], "in_general": "The harmonic frequencies at the zone centre of the primitive cell are calculated in the ground state's own method and magnetic order, for a metal or an insulator. They leave out the longitudinal shift, anharmonicity and the rest of the zone, so they can't show that a crystal is stable. Against 15 or more crystals' measurements, r²SCAN's and HSE06's highest frequency was typically 2 or 3% off, more if soft. Our DFT code gives the force constants, or VASP the forces on displaced atoms, from which our own scripts take them. The scripts impose the crystal's symmetry and the acoustic sum rule, and find the modes."}, "notes": ["Our DFT code calculated the vibrations at Γ by perturbation theory in PBE+D3, for the relaxed crystal, in its magnetic order and averaged over that order's domains."], "values": {"lowest_optical_vibration_at_Γ_in_cm⁻¹": 112, "highest_vibration_at_Γ_without_the_longitudinal_shift_in_cm⁻¹": 631}, "structure": {"cell": {"a": 3.024, "c": 17.161}, "sites": [["Cu", "3a", 0, 0, 0], ["Fe", "3b", 0, 0, 0.5], ["O", "6c", 0, 0, 0.1065]], "relaxed_in": "PBE+D3", "starting_structure": "a measured one from the Crystallography Open Database"}, "notes_on_the_results": {"notes": ["Optical vibrations at Γ in cm⁻¹, each with the element that has the largest share of its kinetic energy: 112 (×2, 54% Cu), 275 (×2, 76% O), 293 (×2, 100% O), 299 (62% Fe), 593 (74% O), 631 (100% O). In a polar crystal these are the transverse frequencies.", "Each element's frequency in cm⁻¹, if one of its atoms moved in every primitive cell, all in step, with the other atoms held, as a root mean square over sites and directions: Cu 212, Fe 184 and O 398. That leaves out the forces between an atom and its own copies, the nearest 3.0 Å away, so an atom that moved alone could be far faster. The root mean square of all the frequencies at Γ, with the three acoustic ones as zero, is 314 cm⁻¹."]}, "run_times": {"this_calculation": ["Our DFT code, PBE+D3 DFPT Γ-point phonons with their ground state (16 atoms, 216 k-points, spin-polarised): 22 min on 16 vCPUs (Intel Xeon)."]}}